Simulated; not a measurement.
{"formula": "Co5B16", "space_group": "Pmma", "property": "electric field gradients and quadrupole couplings", "method": {"name": "r²SCAN", "program": "dft", "known_error": "In our tests on 74 crystals, 83 quadrupole couplings of various elements lay typically 10% from the measured ones, and within 25% four times in five, though small ones can be far off."}, "notes": ["The gradients are for atoms at rest. Vzz is the tensor's principal value of largest size. A coupling is the size of eQVzz/h, for the isotope's tabulated quadrupole moment Q (Stone, IAEA, INDC(NDS)-0833, 2021). A site's number counts its element's sites in the structure's order.", "The remaining notes are on the crystal's structure and ground state.", "r²SCAN puts the magnetic metals Cr, Fe and Co too low in energy beside many of their compounds, so one that has been made can seem unstable, most of all where that element is among its competing phases."], "caution": "Some of these results are doubtful; see the notes after them.", "values": {"sites": {"Co1": {"Vzz_1e21_V_per_m2": -4.07, "asymmetry": 0.26, "isotope": "59Co", "quadrupole_coupling_size_MHz": 41.3, "highest_NQR_line_MHz": 8.79}, "Co2": {"Vzz_1e21_V_per_m2": 1.21, "asymmetry": 0.35, "isotope": "59Co", "quadrupole_coupling_size_MHz": 12.3, "highest_NQR_line_MHz": 2.6}, "Co3": {"Vzz_1e21_V_per_m2": -1.76, "asymmetry": 0.77, "isotope": "59Co", "quadrupole_coupling_size_MHz": 17.9, "highest_NQR_line_MHz": 3.59}, "B1": {"Vzz_1e21_V_per_m2": -0.8, "asymmetry": 0.07, "Vzz_axis": "along b", "isotope": "11B", "quadrupole_coupling_size_MHz": 0.787, "highest_NQR_line_MHz": 0.394}, "B2": {"Vzz_1e21_V_per_m2": 0.54, "asymmetry": 0.53, "Vzz_axis": "along a", "isotope": "11B", "quadrupole_coupling_size_MHz": 0.525, "highest_NQR_line_MHz": 0.275}, "B3": {"Vzz_1e21_V_per_m2": -0.08, "asymmetry": 0.8, "Vzz_axis": "at 72° to its shortest bond (to B)", "isotope": "11B", "quadrupole_coupling_size_MHz": 0.076, "highest_NQR_line_MHz": 0.042}, "B4": {"Vzz_1e21_V_per_m2": -0.94, "asymmetry": 0.61, "Vzz_axis": "towards a neighbouring B", "isotope": "11B", "quadrupole_coupling_size_MHz": 0.921, "highest_NQR_line_MHz": 0.488}, "B5": {"Vzz_1e21_V_per_m2": -0.93, "asymmetry": 0.43, "Vzz_axis": "towards a neighbouring B", "isotope": "11B", "quadrupole_coupling_size_MHz": 0.912, "highest_NQR_line_MHz": 0.47}, "B6": {"Vzz_1e21_V_per_m2": -0.73, "asymmetry": 0.96, "Vzz_axis": "towards a neighbouring B", "isotope": "11B", "quadrupole_coupling_size_MHz": 0.718, "highest_NQR_line_MHz": 0.411}, "B7": {"Vzz_1e21_V_per_m2": -0.81, "asymmetry": 0.57, "Vzz_axis": "at 21° to its shortest bond (to B)", "isotope": "11B", "quadrupole_coupling_size_MHz": 0.79, "highest_NQR_line_MHz": 0.416}, "B8": {"Vzz_1e21_V_per_m2": -0.72, "asymmetry": 0.61, "Vzz_axis": "at 30° to its shortest bond (to B)", "isotope": "11B", "quadrupole_coupling_size_MHz": 0.708, "highest_NQR_line_MHz": 0.376}, "B9": {"Vzz_1e21_V_per_m2": -0.72, "asymmetry": 0.39, "Vzz_axis": "at 14° to its shortest bond (to B)", "isotope": "11B", "quadrupole_coupling_size_MHz": 0.702, "highest_NQR_line_MHz": 0.36}}}, "structure": {"cell": {"a": 18.946, "b": 2.92, "c": 5.426}, "sites": [["Co", "2a", 0, 0, 0], ["Co", "4i", 0.1539, 0, 0.4285], ["Co", "4j", 0.1834, 0.5, 0.0488], ["B", "2e", 0.25, 0, 0.2142], ["B", "2f", 0.25, 0.5, 0.3905], ["B", "4i", 0.0686, 0, 0.6945], ["B", "4i", 0.105, 0, 0.0169], ["B", "4i", 0.1619, 0, 0.7889], ["B", "4j", 0.009, 0.5, 0.7073], ["B", "4j", 0.0713, 0.5, 0.4933], ["B", "4j", 0.077, 0.5, 0.1778], ["B", "4j", 0.2026, 0.5, 0.668]], "relaxed_in": "r²SCAN", "starting_structure": "a calculated one from the Materials Project"}, "ground_state": {"method": "r²SCAN", "program": "dft", "energy_above_hull_meV_per_atom": 30, "magnetic_order": "none"}, "notes_on_the_results": {"notes": ["By Löwdin's projections, B4's p orbital along the axis of Vzz holds 0.93 electrons, and the two across it 0.84 each on average; B5's p orbital along the axis of Vzz holds 0.92 electrons, and the two across it 0.81 each on average; B7's p orbital along the axis of Vzz holds 0.89 electrons, and the two across it 0.79 each on average. These counts move charge from anions to cations, so they compare only between sites with like neighbours, and to about 0.03 electron. So small an imbalance says little about the gradient.", "At Co1, Co2 and Co3, a coarser mesh of k-points may change the gradient by up to a quarter, or by 0.04 × 10²¹ V/m² where it is small.", "Where the asymmetry is near 1, Vzz's sign and axis say little."]}, "run_times": {"this_property": ["r²SCAN single point with electric field gradients, 2 runs (42 atoms): 12 s (196 k-points) and 30 s (336 k-points) on 16 vCPUs (AMD EPYC).", "r²SCAN single point (42 atoms, 308 k-points): 27 s on 16 vCPUs (AMD EPYC).", "Together these used 18 vCPU-minutes."]}}